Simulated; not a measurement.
{"formula": "TmI3", "space_group": "C2/m", "property": "refractive index and optical absorption", "method": {"name": "r²SCAN+rVV10 by independent particles, moved to HSE06's gap, without excitons, local fields, phonons or spin–orbit coupling", "program": "our DFT code", "known_error": "We have no test with 4f electrons held in the core, and in our tests on 54 other crystals with direct gaps over 1.2 eV, it missed the refractive index measured below the gap by 3% on average."}, "notes": ["The onsets share the error of HSE06's gap. In our tests on six semiconductors with 4f electrons in the core, HSE06's gap was narrower than the measured one, mostly an edge of absorption, by 0.35 eV on average and by up to 0.6.", "Coordinates of k are in the reciprocal axes of the conventional cell.", "The remaining notes are on the crystal's structure and ground state.", "Tm is calculated as trivalent, with its 4f electrons held in the core, so their moment and levels are left out. Its PAW file is pslibrary's, regenerated with an added f projector that was set by agreement with VASP.", "Tm's empty 4f level may really lie below the conduction band, and narrow the gap.", "The gap in r²SCAN+rVV10 is usually too narrow, unless a real 4f level lies inside it.", "With spin–orbit coupling a gap in r²SCAN+rVV10 is usually too narrow, so it needn't be nearer the real one than the gap without.", "The ground state's values with spin–orbit coupling are our DFT code's without it, plus the changes that VASP finds in r²SCAN, since our DFT code can't add it with our PAW files that hold 4f electrons in the core."], "caution": "Some of these results are doubtful; see the notes after them.", "structure": {"cell": {"a": 7.398, "b": 12.803, "c": 7.385, "beta": 109.41}, "sites": [["Tm", "4g", 0, 0.1666, 0], ["I", "4i", 0.2379, 0, 0.2507], ["I", "8j", 0.2468, 0.1713, 0.7529]], "relaxed_in": "r²SCAN+rVV10", "starting_structure": "a calculated one from the Alexandria database"}, "values": {"refractive_index_at_long_wavelengths": 2.09, "electronic_permittivity": 4.36, "refractive_index_at_589_nm": 2.18, "refractive_index_at_589_nm_by_polarisation": {"perpendicular to the ab plane": 2.14, "along a": 2.19, "along b": 2.19}, "birefringence_at_long_wavelengths": 0.036, "birefringence_at_589_nm": 0.048, "abbe_number": 17, "onset_of_direct_absorption_at_1_per_μm_eV": 4.08, "onset_above_band_gap_eV": 0.44, "onset_of_direct_absorption_at_10_per_μm_eV": 4.26, "direct_absorption_at_589_nm_per_μm": 0, "efficiency_of_an_ideal_solar_cell_0.5_μm_thick_by_direct_absorption_percent": 0.0}, "ground_state": {"method": "r²SCAN+rVV10", "program": "our DFT code", "energy_above_hull_meV_per_atom": 0, "magnetic_order_without_4f_moments": "none"}, "notes_on_the_results": {"notes": ["Every transition is moved up by 0.56 eV, which makes the least direct gap 3.64 eV, as in HSE06. That is also its band gap.", "The transition across r²SCAN+rVV10's least direct gap, at the zone-boundary point k = (0, 1, 0), is forbidden or nearly so: its Kane energy 2|p|²/m is under 0.01 eV. The first transition at that point whose mean Kane energy is 1 eV or more lies 0.56 eV higher.", "Direct absorption that is under 1 per μm, but can still matter in a thick piece, begins at the least direct gap of 3.64 eV.", "The polarisations' onsets lie close together: their spread, from where one reaches 1 per μm to where all do, is 0.06 eV.", "Up to 11 eV, the mean ε₂, smoothed by 0.1 eV, has peaks of 7.2 at 4.7 eV and 6.3 at 8.1 eV.", "Local fields would lower the index and the absorption most for light polarised perpendicular to its layers. In our tests on four layered semiconductors, that index less the one within the layers was 0.2 to 0.6 too high, so a large birefringence may be half the real one, and a small one many times too small or of the wrong sign. If p, d or f levels of I form a band edge, spin–orbit coupling mixes them, which can brighten a weak or forbidden transition, though not one that parity forbids. The 4f electrons of Tm are held in the core, so every transition from or to them is missing, and the real crystal can absorb light below these onsets.", "Spin–orbit coupling, which is left out, narrows the least direct gap by an estimated 0.14 eV, and may move the onsets by as much.", "The remaining notes are on the crystal's structure and ground state.", "The ground state's band edges weren't searched for again with spin–orbit coupling, so its gap with that may be too wide."]}, "run_times": {"this_property": ["Our DFT code, HSE06 single point with band energies (8 atoms, 3×3×3 k-mesh, bands at 5 k-points): 3.0 min on 16 vCPUs (Intel Xeon).", "Our DFT code, r²SCAN+rVV10 single point with independent-particle optics (8 atoms, 60 k-points, 30-point k-mesh for the optics, 128 bands, k·p interpolation between the k-points): 2.8 min on 4 vCPUs (Intel Xeon).", "Our DFT code, r²SCAN+rVV10 single point with independent-particle optics (8 atoms, 60 k-points, 1 k-point for the optics, 32 empty bands): 63 s on 4 vCPUs (Intel Xeon).", "Together these used 64 vCPU-minutes."]}}